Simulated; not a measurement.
{"material": "amorphous C₅₅Si₃₃N₁₂ at 2.682 g/cm³", "family": "covalent amorphous films", "design": {"base": "C", "second": "Si", "second_percent": 33, "third": "N", "third_percent": 12, "fourth": null, "fourth_percent": 0, "packing": 94}, "nominal_atomic_percent": {"C": 55.0, "N": 12.0, "Si": 33.0}, "method": "One cell of this glass, which learned potentials quenched from the melt and DFT then relaxed. One cell's values scatter about the glass's. Springs hindered gas molecules from forming while it was hot, and where there is Si they also hinder any O from bonding to C or H. The density is an input. So fast a quench leaves far more dangling bonds than a real film has, and the composition may really crystallise or unmix. VASP then calculated the cells in r²SCAN+rVV10 at one k-point, without spin. A cell counts as relaxed if no force is over 0.15 eV/Å. A learned potential proposes how the ions follow a strain or a field, and directions in which it slides are pinned. That can leave one cell's modulus a fifth too high. The moduli are Voigt's averages, an upper bound. Neighbours are counted within 0.4 Å of the sum of their covalent radii but not across four-membered rings, and their means are over the atoms other than hydrogen. The mean bond length averages each kind of bond's median, and leaves out bonds to hydrogen. The formation energy is from the elements' crystals and molecules, whose runs had their own cutoff and k-meshes, with no correction. The electrons' responses are plain r²SCAN's. The spectrum is of independent electrons on a finer mesh, with the empty bands raised by HSE06's shift. The index is at 633 nm, from ε∞ in a finite field, with that spectrum's dispersion. A defect's absorption can pull a cell's index below √ε∞.", "check_against_measurements": {"summary": "Against measurements on deposited films, at their measured densities, this method's mean error, and its root-mean-square error in a change, were: Young's modulus 15% high and 31% (9 cases, and 4 with no value); index 31% high and 76% (10 cases, and 7 with no value); dielectric constant κ 4% low and 23% (13 cases, and 1 with no value). Over amorphous materials of all sorts, they were 1% high and 2% for 50 bond lengths, and 1% high and 13% for 53 coordination numbers. The index did no better than predicting no change. No formation energy or thermal conductivity was compared.", "properties": {"Young's modulus": {"bar": "missed, with an error in a change of 31%, against a bar of 22% and 143% for predicting no change", "least_change_taken_as_resolved": "37%"}, "dielectric constant κ": {"bar": "missed, with an error in a change of 23%, against a bar of 15% and 40% for predicting no change", "least_change_taken_as_resolved": "27%"}, "mean bond length": {"bar": "missed, with an error in a change of 2.7% among films, against a bar of 2% and 22% for predicting no change", "least_change_taken_as_resolved": "4%"}, "mean coordination number": {"bar": "missed, with an error in a change of 13% (15% among films), against a bar of 10% and 69% for predicting no change", "least_change_taken_as_resolved": "17%"}}, "failed": {"refractive index": "an error in a change of 76%, against a bar of 3.5% and 18% for predicting no change"}}, "atoms_in_the_cell": {"C": 55, "N": 12, "Si": 33}, "density_g_per_cm3": 2.682, "youngs_modulus_gpa": 231.442, "mean_coordination": 3.5, "mean_bond_length_angstrom": 1.744, "formation_energy_ev_per_atom": 0.172, "pressure_gpa": 0.571, "bulk_modulus_gpa": 146.875, "shear_modulus_gpa": 93.521, "failures": [], "structure_from_the_learned_potential": {"cubic_cell_side_angstrom": 10.282, "positions_angstrom": {"C": [[6.661, 8.236, 1.993], [4.376, 5.824, 8.3], [9.251, 10.218, 0.848], [9.411, 3.817, 2.864], [0.313, 2.633, 9.171], [6.099, 3.027, 7.425], [4.206, 7.007, 6.09], [2.814, 5.049, 6.571], [3.863, 8.12, 9.505], [10.122, 5.423, 0.041], [0.197, 3.557, 1.942], [4.898, 6.718, 7.294], [3.582, 4.793, 7.686], [5.846, 8.59, 5.044], [3.943, 9.396, 8.929], [2.561, 7.623, 9.314], [0.412, 0.715, 3.135], [7.638, 6.022, 4.114], [7.003, 6.065, 8.448], [8.63, 7.728, 9.532], [1.175, 3.402, 9.903], [3.649, 4.037, 1.34], [6.277, 9.172, 6.305], [0.495, 8.635, 8.524], [4.295, 1.624, 3.295], [8.494, 3.905, 9.288], [2.21, 1.426, 1.189], [10.252, 0.214, 5.943], [8.142, 6.345, 9.182], [2.74, 9.667, 8.213], [1.928, 6.623, 10.061], [6.396, 0.266, 6.405], [7.59, 1.959, 2.517], [5.917, 1.164, 5.366], [6.754, 8.347, 7.377], [9.165, 2.71, 9.379], [4.656, 7.225, 0.027], [1.878, 8.583, 8.503], [6.283, 7.063, 7.66], [2.004, 8.927, 1.72], [0.527, 6.614, 9.936], [5.292, 0.827, 0.812], [4.801, 5.977, 9.73], [8.932, 5.213, 9.656], [0.546, 1.652, 8.069], [8.158, 3.253, 2.883], [0.661, 4.353, 0.725], [4.885, 7.62, 4.932], [2.862, 6.36, 5.822], [8.784, 6.593, 4.624], [4.624, 6.988, 3.589], [9.919, 5.887, 5.168], [10.11, 7.689, 9.301], [3.344, 9.175, 1.822], [3.604, 1.972, 8.923]], "N": [[9.639, 7.739, 2.203], [0.696, 3.13, 5.372], [2.769, 10.172, 4.972], [3.009, 4.166, 4.101], [0.765, 8.271, 4.272], [8.488, 2.985, 5.664], [6.146, 3.49, 10.229], [1.959, 6.193, 2.654], [8.349, 9.617, 3.746], [6.219, 5.237, 2.042], [3.239, 2.243, 6.318], [5.757, 3.733, 4.346]], "Si": [[1.143, 10.065, 4.655], [2.36, 1.161, 7.804], [2.256, 5.322, 1.168], [6.407, 6.687, 2.956], [1.213, 2.21, 2.493], [6.587, 1.202, 8.009], [2.834, 2.742, 0.101], [3.925, 1.056, 5.035], [3.125, 5.909, 3.909], [6.789, 4.146, 8.703], [6.652, 9.309, 3.513], [2.317, 3.591, 5.571], [9.281, 8.199, 3.862], [6.651, 2.859, 5.656], [6.968, 4.481, 3.433], [4.241, 3.051, 7.641], [0.883, 0.089, 1.352], [1.056, 7.631, 2.524], [5.247, 4.692, 0.721], [8.019, 9.139, 8.416], [0.999, 7.021, 5.631], [8.493, 8.428, 1.045], [6.634, 1.98, 0.74], [8.31, 1.069, 9.815], [9.639, 4.094, 4.82], [6.081, 1.167, 3.47], [9.992, 1.969, 6.247], [4.768, 7.986, 1.755], [10.008, 10.101, 7.664], [3.816, 0.684, 1.79], [4.255, 3.409, 3.237], [8.919, 0.583, 2.651], [4.856, 0.619, 9.379]]}}, "structure_relaxed_by_dft": {"cubic_cell_side_angstrom": 10.282, "positions_angstrom": {"C": [[6.665, 8.236, 2.002], [4.359, 5.87, 8.31], [9.242, 10.216, 0.842], [9.454, 3.811, 2.868], [0.322, 2.618, 9.15], [6.087, 3.045, 7.411], [4.192, 7.034, 6.092], [2.787, 5.078, 6.595], [3.89, 8.123, 9.498], [10.139, 5.404, 0.041], [0.242, 3.546, 1.954], [4.907, 6.721, 7.279], [3.555, 4.826, 7.717], [5.862, 8.589, 5.034], [3.96, 9.394, 8.935], [2.578, 7.607, 9.312], [0.416, 0.714, 3.13], [7.614, 6.04, 4.154], [7.027, 6.047, 8.412], [8.629, 7.707, 9.555], [1.178, 3.39, 9.884], [3.661, 4.022, 1.371], [6.301, 9.172, 6.302], [0.492, 8.609, 8.506], [4.275, 1.599, 3.303], [8.514, 3.894, 9.253], [2.21, 1.404, 1.174], [10.208, 0.208, 5.923], [8.144, 6.327, 9.186], [2.741, 9.658, 8.21], [1.936, 6.619, 10.072], [6.434, 0.266, 6.392], [7.596, 1.995, 2.449], [5.893, 1.157, 5.371], [6.756, 8.349, 7.385], [9.164, 2.683, 9.346], [4.674, 7.232, 0.044], [1.886, 8.578, 8.512], [6.298, 7.048, 7.64], [2.008, 8.904, 1.702], [0.535, 6.597, 9.928], [5.309, 0.832, 0.807], [4.804, 5.989, 9.754], [8.946, 5.193, 9.637], [0.55, 1.646, 8.026], [8.183, 3.286, 2.85], [0.667, 4.325, 0.713], [4.88, 7.629, 4.924], [2.853, 6.379, 5.844], [8.754, 6.624, 4.672], [4.612, 6.979, 3.59], [9.88, 5.902, 5.212], [10.114, 7.668, 9.284], [3.342, 9.182, 1.82], [3.602, 1.963, 8.921]], "N": [[9.628, 7.736, 2.22], [0.688, 3.139, 5.374], [2.745, 10.187, 5.043], [3.048, 4.182, 4.142], [0.771, 8.274, 4.264], [8.469, 2.981, 5.665], [6.158, 3.508, 10.213], [1.936, 6.17, 2.679], [8.359, 9.649, 3.749], [6.247, 5.244, 2.046], [3.234, 2.261, 6.329], [5.758, 3.704, 4.312]], "Si": [[1.123, 10.077, 4.653], [2.364, 1.166, 7.768], [2.257, 5.31, 1.189], [6.402, 6.701, 2.97], [1.255, 2.201, 2.514], [6.554, 1.205, 7.992], [2.833, 2.729, 0.096], [3.936, 1.053, 5.05], [3.117, 5.907, 3.93], [6.801, 4.149, 8.686], [6.669, 9.331, 3.517], [2.307, 3.611, 5.587], [9.272, 8.21, 3.878], [6.627, 2.854, 5.648], [6.983, 4.483, 3.445], [4.227, 3.079, 7.661], [0.889, 0.08, 1.356], [1.052, 7.62, 2.522], [5.254, 4.696, 0.736], [8.027, 9.14, 8.445], [1.005, 7.034, 5.61], [8.477, 8.412, 1.065], [6.643, 1.992, 0.715], [8.335, 1.037, 9.786], [9.624, 4.107, 4.832], [6.098, 1.201, 3.451], [9.958, 1.976, 6.241], [4.766, 7.988, 1.766], [10.023, 10.09, 7.65], [3.815, 0.682, 1.781], [4.239, 3.39, 3.239], [8.92, 0.612, 2.632], [4.848, 0.627, 9.381]]}}, "run_times": ["melt and quenches on learned NEPs in LAMMPS, and an anneal on PET-MAD-S 1.6, 6 runs (100 atoms): 4,897 to 5,192 s each on 4 vCPUs (AMD EPYC).", "r²SCAN+rVV10 relaxation in VASP, 6 runs (100 atoms): 360 to 517 s each on 16 vCPUs (AMD EPYC, Intel Xeon).", "r²SCAN response to a field in VASP (100 atoms): 1,943 s on 16 vCPUs (AMD EPYC).", "r²SCAN+rVV10 force constants in VASP (100 atoms): 588 s on 16 vCPUs (AMD EPYC).", "r²SCAN+rVV10 elastic constants in VASP, 6 runs (100 atoms): 465 to 912 s each on 16 vCPUs (AMD EPYC, Intel Xeon).", "HSE06 levels in VASP, 4 runs (100 atoms): 61 to 324 s each on 16 vCPUs (Intel Xeon).", "r²SCAN optical spectrum in VASP, 4 runs (100 atoms): 327 to 409 s each on 16 vCPUs (AMD EPYC, Intel Xeon).", "r²SCAN response to a field in VASP, with no result, 3 runs: 62 to 73 s each on 16 vCPUs (AMD EPYC)."]}